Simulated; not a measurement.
{"material": "amorphous Hf₉₁Si₉ oxide", "family": "optical oxide films and glasses", "design": {"base": "Hf", "second": "Si", "second_percent": 9, "third": null, "third_percent": 0, "fourth": null, "fourth_percent": 0}, "nominal_atomic_percent": {"Hf": 30.33, "O": 66.67, "Si": 3.0}, "method": "One cell of this glass, which learned potentials quenched from the melt and DFT then relaxed. One cell's values scatter about the glass's. Springs kept the hot anions from pairing. So fast a quench leaves more disorder than a real glass has, and the composition may really crystallise or unmix. VASP then calculated the cells in r²SCAN+rVV10 at one k-point, without spin. A cell counts as relaxed if no force is over 0.15 eV/Å. A learned potential proposes how the ions follow a strain or a field, and directions in which it slides are pinned. That can leave one cell's modulus a fifth too high. The moduli are Voigt's averages, an upper bound. Neighbours are counted within 1.32 times the cation's usual distance to its three nearest anions, and their means are over the cations. The mean bond length averages each kind of bond's median. The formation energy is from the elements' crystals and molecules, whose runs had their own cutoff and k-meshes, with no correction. The electrons' responses are plain r²SCAN's. The spectrum is of independent electrons on a finer mesh, with the empty bands raised by HSE06's shift. Tauc's line is fitted where α is 30,000 to 200,000 per cm, and no gap is given where it ends well below the cells' lowest transitions. The index is at 633 nm, from ε∞ in a finite field, with that spectrum's dispersion.", "check_against_measurements": {"summary": "Against measurements on dense films and bulk glasses of oxides and oxynitrides, this method's mean error, and its root-mean-square error in a change, were: density 1% low and 5% (45 cases); Young's modulus 18% low and 21% (29 cases); index 1% high and 3% (34 cases); dielectric constant κ 3% low and 37% (76 cases); Tauc gap 13% low and 23% (31 cases, and 1 with no value). Over amorphous materials of all sorts, they were 1% high and 2% for 50 bond lengths, and 1% high and 13% for 53 coordination numbers. No formation energy or thermal conductivity was compared.", "properties": {"density": {"bar": "met", "least_change_taken_as_resolved": "12%"}, "Young's modulus": {"bar": "missed, with an error in a change of 21% (23% among films), against a bar of 11% and 64% for predicting no change", "least_change_taken_as_resolved": "26%"}, "refractive index": {"bar": "missed, with an error in a change of 4.1% among films, against a bar of 3.5% and 19% for predicting no change", "least_change_taken_as_resolved": "7%"}, "dielectric constant κ": {"bar": "missed, with an error in a change of 37% (45% among films), against a bar of 15% and 90% for predicting no change", "least_change_taken_as_resolved": "57%"}, "Tauc gap": {"bar": "missed, with an error in a change of 23%, against a bar of 9% and 39% for predicting no change", "least_change_taken_as_resolved": "26%"}, "mean bond length": {"bar": "missed, with an error in a change of 2.7% among films, against a bar of 2% and 22% for predicting no change", "least_change_taken_as_resolved": "4%"}, "mean coordination number": {"bar": "missed, with an error in a change of 13% (15% among films), against a bar of 10% and 69% for predicting no change", "least_change_taken_as_resolved": "17%"}}}, "atoms_in_the_cell": {"Hf": 30, "O": 66, "Si": 3}, "density_g_per_cm3": 8.585, "youngs_modulus_gpa": 139.918, "mean_coordination": 6.0, "mean_bond_length_angstrom": 2.067, "formation_energy_ev_per_atom": -3.644, "static_dielectric_constant": 15.939, "refractive_index": 2.015, "tauc_gap_ev": 5.692, "bulk_modulus_gpa": 137.112, "shear_modulus_gpa": 52.604, "electronic_dielectric_constant": 3.95, "hse06_gap_between_levels_at_gamma_ev": 5.464, "failures": [], "structure_from_the_learned_potential": {"cubic_cell_side_angstrom": 10.817, "positions_angstrom": {"Hf": [[5.283, 7.796, 2.943], [5.029, 4.009, 8.22], [3.221, 4.023, 0.284], [6.145, 6.096, 5.96], [9.284, 6.151, 2.812], [7.558, 7.522, 0.332], [1.239, 1.457, 0.681], [7.828, 2.84, 3.492], [8.375, 5.18, 8.853], [5.306, 1.993, 5.939], [9.479, 8.838, 8.614], [6.18, 4.752, 1.08], [6.143, 8.673, 8.072], [0.483, 9.663, 5.738], [0.468, 1.576, 8.005], [4.117, 9.39, 5.679], [8.778, 0.878, 5.802], [1.873, 1.481, 4.296], [10.363, 4.104, 5.676], [4.172, 4.351, 4.038], [7.408, 1.302, 8.594], [2.192, 9.22, 2.769], [9.077, 7.027, 5.778], [0.511, 6.577, 0.215], [1.855, 9.165, 8.604], [1.813, 6.83, 5.129], [9.18, 2.963, 0.094], [7.911, 9.595, 3.504], [3.973, 0.676, 9.142], [3.712, 7.773, 0.125]], "O": [[9.535, 7.186, 1.094], [5.118, 3.889, 10.308], [0.04, 10.206, 7.793], [6.919, 8.645, 1.948], [3.137, 4.619, 8.913], [5.748, 8.132, 9.932], [4.645, 9.979, 7.676], [9.47, 4.128, 3.2], [3.194, 9.683, 10.047], [2.289, 10.364, 4.761], [1.681, 8.076, 1.212], [4.113, 2.152, 7.675], [9.406, 5.261, 7.081], [6.052, 9.01, 4.368], [2.204, 8.698, 6.6], [0.369, 8.294, 9.648], [3.438, 2.564, 4.739], [5.837, 0.829, 9.666], [6.955, 0.75, 6.496], [7.851, 5.599, 4.963], [7.48, 7.655, 6.744], [1.859, 0.504, 2.457], [7.448, 6.005, 2.096], [0.731, 3.193, 6.918], [6.47, 2.808, 7.509], [6.053, 3.128, 4.268], [7.534, 3.22, 1.485], [2.563, 5.43, 4.047], [4.711, 0.33, 5.164], [8.722, 9.235, 10.555], [7.063, 5.675, 10.414], [4.77, 4.495, 6.149], [7.758, 9.92, 8.248], [0.804, 8.39, 4.109], [9.635, 4.844, 10.496], [8.603, 0.971, 10.559], [8.87, 2.836, 5.295], [9.306, 1.45, 7.678], [8.519, 7.192, 9.17], [10.716, 5.962, 4.804], [9.25, 9.833, 5.213], [5.305, 6.071, 4.047], [10.453, 7.998, 6.857], [9.079, 10.344, 2.08], [0.292, 0.912, 5.569], [0.114, 10.688, 0.274], [0.302, 5.341, 1.979], [4.412, 4.079, 1.995], [4.011, 8.977, 1.83], [0.799, 5.721, 9.241], [3.407, 8.08, 4.134], [4.985, 7.684, 6.582], [5.1, 6.654, 1.181], [7.996, 3.198, 9.339], [6.463, 5.439, 7.902], [2.615, 5.92, 0.392], [2.967, 1.934, 10.528], [0.193, 2.31, 9.873], [7.834, 0.895, 3.89], [2.898, 7.316, 8.976], [2.02, 5.926, 6.863], [8.842, 7.798, 3.876], [0.762, 3.219, 4.003], [1.765, 3.315, 1.619], [10.404, 2.415, 1.704], [2.127, 0.416, 8.227]], "Si": [[9.325, 10.521, 0.514], [0.297, 3.753, 2.494], [2.184, 5.877, 8.459]]}}, "structure_relaxed_by_dft": {"cubic_cell_side_angstrom": 10.79, "positions_angstrom": {"Hf": [[5.264, 7.765, 2.924], [5.015, 4.004, 8.184], [3.22, 4.019, 0.273], [6.136, 6.078, 5.931], [9.259, 6.138, 2.816], [7.53, 7.509, 0.332], [1.246, 1.456, 0.68], [7.815, 2.836, 3.507], [8.368, 5.176, 8.829], [5.298, 1.978, 5.92], [9.463, 8.829, 8.61], [6.176, 4.725, 1.072], [6.129, 8.65, 8.044], [0.484, 9.636, 5.728], [0.469, 1.578, 7.983], [4.113, 9.352, 5.659], [8.754, 0.868, 5.801], [1.865, 1.469, 4.307], [10.343, 4.107, 5.645], [4.157, 4.329, 4.023], [7.388, 1.302, 8.585], [2.176, 9.205, 2.754], [9.061, 7.024, 5.765], [0.489, 6.557, 0.208], [1.852, 9.14, 8.577], [1.808, 6.816, 5.1], [9.17, 2.96, 0.096], [7.878, 9.571, 3.504], [3.964, 0.676, 9.124], [3.696, 7.757, 0.123]], "O": [[9.501, 7.175, 1.095], [5.118, 3.894, 10.27], [0.048, 10.183, 7.781], [6.89, 8.633, 1.948], [3.123, 4.603, 8.887], [5.72, 8.121, 9.904], [4.617, 9.944, 7.659], [9.464, 4.116, 3.209], [3.178, 9.668, 10.028], [2.292, 10.338, 4.768], [1.664, 8.06, 1.213], [4.108, 2.143, 7.656], [9.386, 5.262, 7.047], [6.028, 8.958, 4.376], [2.195, 8.658, 6.577], [0.37, 8.267, 9.632], [3.433, 2.548, 4.739], [5.821, 0.827, 9.663], [6.931, 0.731, 6.5], [7.85, 5.58, 4.919], [7.452, 7.637, 6.713], [1.837, 0.511, 2.465], [7.415, 6.002, 2.092], [0.737, 3.183, 6.883], [6.457, 2.793, 7.488], [6.033, 3.119, 4.259], [7.536, 3.221, 1.499], [2.547, 5.406, 4.018], [4.714, 0.317, 5.128], [8.687, 9.215, 10.542], [7.051, 5.668, 10.378], [4.754, 4.483, 6.127], [7.737, 9.9, 8.239], [0.794, 8.381, 4.091], [9.617, 4.85, 10.499], [8.578, 0.973, 10.545], [8.854, 2.826, 5.296], [9.283, 1.432, 7.679], [8.488, 7.184, 9.132], [10.685, 5.964, 4.77], [9.228, 9.793, 5.217], [5.287, 6.044, 4.034], [10.432, 7.977, 6.854], [9.069, 10.323, 2.096], [0.273, 0.906, 5.567], [0.116, 10.662, 0.26], [0.307, 5.341, 1.985], [4.41, 4.073, 1.983], [3.995, 8.955, 1.826], [0.776, 5.696, 9.205], [3.391, 8.048, 4.114], [4.964, 7.646, 6.572], [5.088, 6.635, 1.168], [7.991, 3.203, 9.312], [6.476, 5.405, 7.864], [2.599, 5.914, 0.379], [2.975, 1.933, 10.504], [0.201, 2.314, 9.855], [7.806, 0.892, 3.892], [2.879, 7.295, 8.942], [2.006, 5.892, 6.825], [8.812, 7.791, 3.861], [0.781, 3.212, 3.996], [1.762, 3.319, 1.597], [10.386, 2.406, 1.706], [2.128, 0.418, 8.185]], "Si": [[9.302, 10.497, 0.527], [0.308, 3.752, 2.493], [2.163, 5.852, 8.425]]}}, "run_times": ["melt and quench on the learned potential PET-MAD-S 1.6 (with VASP's single points, to correct its pressure), 6 runs (99 atoms): 4,457 to 7,037 s each on 4 vCPUs (AMD EPYC, Intel Xeon).", "r²SCAN+rVV10 relaxation in VASP, 6 runs (99 atoms): 257 to 619 s each on 16 vCPUs (AMD EPYC, Intel Xeon).", "r²SCAN response to a field in VASP, 4 runs (99 atoms): 782 to 2,155 s each on 16 vCPUs (AMD EPYC, Intel Xeon).", "r²SCAN+rVV10 force constants in VASP, 4 runs (99 atoms): 511 to 1,377 s each on 16 vCPUs (AMD EPYC, Intel Xeon).", "r²SCAN+rVV10 elastic constants in VASP, 5 runs (99 atoms): 797 to 1,665 s each on 16 vCPUs (AMD EPYC, Intel Xeon).", "HSE06 levels in VASP, 4 runs (99 atoms): 162 to 368 s each on 16 vCPUs (AMD EPYC, Intel Xeon).", "r²SCAN optical spectrum in VASP, 4 runs (99 atoms): 736 to 934 s each on 16 vCPUs (AMD EPYC).", "r²SCAN+rVV10 elastic constants in VASP, with no result: 864 s on 16 vCPUs (AMD EPYC)."]}